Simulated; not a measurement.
{"formula": "YGa4", "space_group": "Imma", "property": "plasma frequency and Fermi velocity", "method": {"name": "r²SCAN", "program": "The DFT code and BoltzTraP2 26.3.1", "known_error": "In our tests on 28 metals, its plasma frequencies missed the measured ones by 13% in the median and were mostly too high, most of all in the magnets Fe and FeSn, at 1.7 and 2.6 times the measured."}, "notes": ["BoltzTraP2 interpolated the bands from 3306 irreducible k-points. The sums over the Fermi surface are at 300 K, without spin–orbit coupling. The plasma frequency is Drude's, unscreened. All electrons are taken to have one mean free path λ, which isn't calculated. Correlations that make electrons heavier are left out."], "caution": "The crystal's structure or ground state is in some doubt; see the notes after the results.", "structure": {"cell": {"a": 4.439, "b": 6.281, "c": 13.428}, "sites": [["Y", "4e", 0, 0.25, 0.3851], ["Ga", "4a", 0, 0, 0], ["Ga", "4e", 0, 0.25, 0.6073], ["Ga", "8h", 0, 0.0423, 0.8016]], "relaxed_in": "r²SCAN", "starting_structure": "a calculated one from the Alexandria database"}, "values": {"plasma_frequency_eV": 4.87, "rms_fermi_velocity_1e5_m_per_s": 7.15, "resistivity_times_mean_free_path_1e-16_ohm_m2": 16.1, "lowest_plasma_frequency_eV": 4.27, "highest_plasma_frequency_eV": 5.83, "resistivity_times_mean_free_path_along_best_axis_1e-16_ohm_m2": 12.1, "resistivity_times_mean_free_path_along_worst_axis_1e-16_ohm_m2": 19.6}, "ground_state": {"method": "r²SCAN", "program": "dft", "energy_above_hull_meV_per_atom": 41, "magnetic_order": "none"}, "notes_on_the_results": {"notes": ["The plasma frequency is 5.83 eV along a, 4.37 along b and 4.27 along c, with a root mean square of 4.87. On their own k-mesh, these sums have 0.33 states per eV and atom at the Fermi level.", "The resistivity times λ is 12.1 × 10⁻¹⁶ Ω m² along a, 19.0 along b and 19.6 along c, with a harmonic mean of 16.1.", "The remaining notes are on the crystal's structure and ground state.", "Another structure of this formula, one built by analogy with a form of CaYGa₃, in space group P2_1/m, lies 39 meV per atom below the crystal."]}, "run_times": {"this_property": ["r²SCAN single point with band energies, 10 runs (10 atoms, 243 k-points): from 8 s (bands at 77 k-points) to 37 s (bands at 1,653 k-points) on 16 vCPUs (AMD EPYC), summing to 3.1 min.", "BoltzTraP2, band interpolation and Boltzmann transport, 4 runs (10 atoms): from 10 s (6 bands, 192 irreducible k-points) to 17 s (6 bands, 1,178 irreducible k-points) on 4 vCPUs (AMD EPYC), summing to 48 s.", "BoltzTraP2, band interpolation and Boltzmann transport (10 atoms, 6 bands, 3,306 irreducible k-points): 33 s on 32 vCPUs (AMD EPYC).", "Together these used 70 vCPU-minutes."]}}